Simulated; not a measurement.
{"property": "adsorption energy", "adsorbate": "HfI4", "adsorbate_name": "hafnium tetraiodide", "adsorbate_formula": "HfI4", "surface": "bare Ir(111)", "series": ["Adsorption of compounds of Hf on bare Ir(111), changing the ligands", "Adsorption of HfI4 on the close-packed faces of bare metals, changing the metal"], "definition": "The energy of the slab with one adsorbate, less those of the relaxed clean slab and the free adsorbate, so that a negative one means binding. It has no zero-point, thermal or spin–orbit term.", "method": "Plane-wave PAW DFT, with a dipole correction and Gaussian smearing of 0.2 eV, extrapolated to none. r²SCAN+rVV10 relaxed the slabs at a cutoff of 570 eV with a shifted 2×2 mesh, and their energies are single points with a shifted 3×3 mesh. rev-vdW-DF2 and vdW-DF2 each relaxed the lowest structure and its references again, with no search of its own (so a looser form may be lower in it) and with the slab scaled to its own lattice, at 510 eV (570 for vdW-DF2). The free adsorbate is in a box, at Γ with 0.01 eV of smearing. The DFT code's cutoffs are the middle of a smooth edge, and its single points have its search for lower electronic states. The slab's runs have no spin.", "slab": "The slab was cut from the bulk crystal, with 4 atomic layers. The lowest 2 are held at the bulk's places. Its cell has 64 Ir, and one adsorbate on one side, which is 0.98 per nm².", "search": "The learned potential PET-MAD with D3 and another learned potential proposed poses from 208 starts and 48 further moves. DFT took a few steps in 13 trials, and went on to relax 5. The search was for the whole molecule, and didn't look for its reactions, whose products may lie much lower. Starts were put in contact, so a barrier may lie between the gas and a structure here.", "known_errors": "Against 16 measured energies of NH₃ and small organic molecules on Cu, Ag, Au and Pt, r²SCAN+rVV10 failed our check. It missed them by 0.22 eV on average (31% of their mean), always binding too strongly, and changes between like cases by 0.22 eV (42%). The other methods' errors in the energies were 11% in rev-vdW-DF2, 34% in vdW-DF2 and 55% in RPBE (4 cases). None of those adsorbates had Hf. Against the RPA on its own structures, on Cu, Ru, Mo and TiN, r²SCAN+rVV10 bound molecules more strongly by 0.42 eV on average (44%, in 38 cases), and atoms and radicals by 0.45 eV (12%, in 17). rev-vdW-DF2 did so by 21% and 13%. In 70 random cases, two searches that were at least as thorough as this one differed by over 0.05 eV in five (by up to 1.2 eV, or about 50%), and in a sixth only one of them found a minimum with the molecule whole. So a lower structure is missed in a few per cent or more. In 25 cases, 1.3 to 2 times the area moved the energy by 0.02 eV on average (1%), and 0.19 at most. On ten metallic faces two more held layers moved CO's and O's energies by 0.06 eV on average (2%), and by 0.13 at most. ", "doubts": ["Some of these results are doubtful; see the notes after them."], "adsorption_energy_eV": {"r²SCAN+rVV10": -4.25, "rev-vdW-DF2": -3.7, "vdW-DF2": null}, "why_null": {"vdW-DF2": "It didn't keep this form in that functional. It is split into HfI3 (bonded to the surface's Ir) and I (bonded to the surface's Ir). Within the adsorbate 1 Hf–I bond opened."}, "agreement": "The 2 functionals agree on the sign. They span 0.55 eV, or 13% of r²SCAN+rVV10's value.", "lower_product_from_another_start": {"about": "So in r²SCAN+rVV10 the whole adsorbate is at best metastable. The barrier to this wasn't calculated and may be high, and other products may lie lower.", "binding": "It is split into HfI3 (bonded to the surface's Ir) and I (bonded to the surface's Ir). Within the adsorbate 1 Hf–I bond opened.", "energy_from_the_same_zero_eV": {"r²SCAN+rVV10": -4.55, "rev-vdW-DF2": -3.98, "vdW-DF2": -2.26}}, "in_r²SCAN+rVV10": {"geometry": {"about": "A bond here is a distance within 0.4 Å of the sum of two covalent radii, or 0.3 Å with H.", "binding": "Its Hf is bonded to 4 Ir of the surface; 1 of its I is bonded to 3 Ir of the surface; 3 of its I are each bonded to 1 Ir of the surface.", "bonds_to_the_surface": {"adsorbate Hf (which had bonds to 4 I) to surface Ir": {"ang": [2.45, 2.7, 3.17, 3.19], "bond_index_ICOBI": [0.98, 0.58, 0.19, 0.18]}, "adsorbate I (which had bonds to 1 Hf) to surface Ir": {"ang": [2.71, 2.76, 2.79, 2.81, 2.81, 2.81], "bond_index_ICOBI": [0.28, 0.36, 0.29, 0.29, 0.21, 0.24]}}, "height_of_its_lowest_Hf_over_the_outermost_Ir_ang": 2.17, "its_most_changed_bonds_free_and_adsorbed_ang": {"Hf–I": [[2.661, 3.332], [2.661, 3.035], [2.661, 2.833], [2.661, 2.822]]}, "largest_move_in_the_slab_but_for_H_ang": {"Ir": 0.13}, "shortest_distance_to_its_periodic_images_ang": 4.73}, "parts_of_the_energy_eV": {"straining_the_slab": 0.43, "straining_the_adsorbate": 3.73, "between_its_periodic_images_without_the_slab": -0.06, "joining_the_two_in_those_shapes": -8.35}, "rVV10's_term_within_the_whole_eV": -1.37, "bader_charges_e": {"net_on_the_adsorbate's_atoms": 0.67, "at_its_closest_bonds_before_and_after": {"adsorbate I (which had bonds to 1 Hf)": [-0.5, -0.1], "adsorbate Hf (which had bonds to 4 I)": [2.0, 1.85], "surface Ir": [-0.07, -0.37]}}, "dipole_of_the_free_adsorbate_debye": 0.01, "work_function_clean_and_covered_eV": [5.63, 4.47], "d_band_centre_of_the_clean_site_from_the_fermi_level_eV": {"Ir": -2.32}, "vibrations": {"about": "Harmonic and unscaled. The slab is fixed but for atoms bonded to the adsorbate (unless 6.5 or more times as heavy as their partner), so some modes are partly the slab's. The zero-point change is with all of it fixed. The adsorbed list has only modes with over 12% of their kinetic energy on the adsorbate. Modes against the surface are rough, and those under 100 cm⁻¹ aren't listed.", "free_per_cm": [218, 217, 217, 166], "adsorbed_per_cm": [216, 175, 169, 165, 137, 134, 133, 106, 101], "change_of_zero_point_energy_on_adsorption_eV": 0.01}, "other_relaxed_structures": [{"binding": "Its Hf is bonded to 4 Ir of the surface; 1 of its I is bonded to 3 Ir of the surface; 1 of its I is bonded to 2 Ir of the surface; 2 of its I are each bonded to 1 Ir of the surface.", "closest_bonds": ["adsorbate Hf (which had bonds to 4 I) to surface Ir, 2.47 Å", "adsorbate Hf (which had bonds to 4 I) to surface Ir, 2.61 Å"], "energy_from_the_same_zero_eV": -4.25}, {"binding": "Its Hf is bonded to 4 Ir of the surface; 1 of its I is bonded to 1 Ir of the surface; 1 of its I is bonded to 2 Ir of the surface; 1 of its I is bonded to 3 Ir of the surface.", "closest_bonds": ["adsorbate Hf (which had bonds to 4 I) to surface Ir, 2.62 Å", "adsorbate Hf (which had bonds to 4 I) to surface Ir, 2.62 Å"], "energy_from_the_same_zero_eV": -4.22}, {"binding": "Its Hf is bonded to 4 Ir of the surface; 3 of its I are each bonded to 1 Ir of the surface; 1 of its I is bonded to 2 Ir of the surface.", "closest_bonds": ["adsorbate Hf (which had bonds to 4 I) to surface Ir, 2.46 Å", "adsorbate Hf (which had bonds to 4 I) to surface Ir, 2.69 Å"], "energy_from_the_same_zero_eV": -4.21}], "structure": {"about": "In Å, from the slab's nearest atom, with z along the outward normal.", "cell_ang": [[10.844, 0.0, 0.0], [-5.422, 9.391, 0.0], [0.0, 0.0, 28.0]], "adsorbate": ["Hf 0.53 -0.88 2.22", "I -1.11 1.61 2.78", "I -1.52 -2.67 2.95", "I 2.79 -3.32 2.35", "I 2.94 0.44 2.90"], "nearest_atoms_of_the_slab": ["Ir 0.00 0.00 0.00", "Ir 1.35 -2.38 0.13", "Ir 2.72 -4.77 0.06", "Ir -1.33 2.29 0.11", "Ir 2.75 0.00 0.14", "Ir -1.36 -2.40 0.16", "Ir 4.14 -2.39 0.07", "Ir -2.73 -0.03 0.01", "Ir 4.10 2.33 0.02", "Ir -2.70 -4.74 0.02", "Ir 1.39 2.34 0.02", "Ir 5.48 -4.74 0.02", "Ir 5.46 -0.04 0.03", "Ir -4.06 -2.40 0.03"]}}, "as_the_other_functionals_relaxed_it": {"rev-vdW-DF2": {"lattice_longer_by_percent": 0.6, "bond_from_its_Hf_to_Ir_ang": 2.48}}, "orbital_levels_from_the_vacuum_eV": {"about": "An empty level within 1.2 eV of the vacuum is left out.", "r²SCAN+rVV10": {"free_adsorbate": {"highest_filled": -7.1, "lowest_empty": -3.16}}}, "notes_on_the_results": {"doubts": ["It counts as whole, but has 1 Hf–I bond stretched by over 18%, and so has gone part of the way to a reaction."]}, "runs_below": "They are those on the slab with its adsorbate, and any that ran out of memory. The references' had like inputs, and are left out with their warnings. The first steps were stopped after six on purpose, which the DFT code can call a failure.", "run_times": ["relaxations with a learned potential, and not DFT (69 atoms): 18 s on one shared H100.", "search for poses with the learned potential PET-MAD-S 1.6.0 and D3 (69 atoms): 702 s on 16 vCPUs (AMD EPYC).", "r²SCAN+rVV10 first steps from several poses in the DFT code, 4 runs (69 atoms): 588 to 1,391 s each on 8 vCPUs (AMD EPYC, Intel Xeon).", "r²SCAN+rVV10 relaxation, 3 runs (69 atoms): 82 to 487 s each on 8 vCPUs (AMD EPYC, Intel Xeon).", "r²SCAN+rVV10 forces at displaced structures, for vibrations, in the DFT code, 2 runs (69 atoms): 5,157 to 5,851 s each on 8 vCPUs (AMD EPYC).", "run in the DFT code that needed more memory, 2 runs: 568 to 899 s each on 8 vCPUs (AMD EPYC, Intel Xeon).", "r²SCAN+rVV10 single point, 2 runs (69 atoms): 448 to 457 s each on 16 vCPUs (AMD EPYC).", "r²SCAN+rVV10 single point, 4 runs (69 atoms): 431 to 538 s each on 8 vCPUs (AMD EPYC, Intel Xeon).", "rev-vdW-DF2 relaxation, 2 runs (69 atoms): 111 to 163 s each on 8 vCPUs (AMD EPYC).", "rev-vdW-DF2 single point, 2 runs (69 atoms): 103 to 153 s each on 8 vCPUs (AMD EPYC).", "vdW-DF2 relaxation, 2 runs (69 atoms): 310 to 1,781 s each on 8 vCPUs (AMD EPYC, Intel Xeon).", "vdW-DF2 single point, 2 runs (69 atoms): 167 to 212 s each on 8 vCPUs (AMD EPYC)."]}